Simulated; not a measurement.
{"formula": "Sr3FeSb2O9", "space_group": "C2/m", "property": "magnetic moments under pressure", "method": {"name": "r²SCAN+U (U = 2.5 eV on Fe), from cells of slightly less and more volume with the shape and atoms relaxed, at 0 K", "program": "dft", "known_error": "In our tests of r²SCAN on three strongly magnetic metals, the net moment's fall with pressure was within 12% of the measured one in two of them, but three times too small in YFe₂, and in 29 crystals whose d ln m/d ln V was 1 or more, another meta-GGA found no magnetic order in half, and typically differed by a factor of two in the rest."}, "notes": ["The values leave out spin–orbit coupling.", "The remaining notes are on the crystal's structure and ground state.", "r²SCAN+U can choose the wrong magnetic order, or give one to a crystal that really has none.", "With a U, an order of the d orbitals can distort a crystal far more than it really does."], "caution": "Some of these results are doubtful; see the notes after them.", "values": {"log_moment_slope_with_log_volume": 0.13, "hydrostatic_bulk_modulus_GPa": 145}, "structure": {"cell": {"a": 9.776, "b": 5.694, "c": 7.01, "beta": 91.44}, "sites": [["Sr", "2a", 0, 0, 0], ["Sr", "4i", 0.3337, 0, 0.3485], ["Fe", "2c", 0, 0, 0.5], ["Sb", "4i", 0.3291, 0, 0.8293], ["O", "2b", 0, 0.5, 0], ["O", "4e", 0.25, 0.25, 0], ["O", "4i", 0.1563, 0, 0.6892], ["O", "8j", 0.0967, 0.2563, 0.3281]], "relaxed_in": "r²SCAN+U (U = 2.5 eV on Fe)", "starting_structure": "a calculated one from the Alexandria database"}, "ground_state": {"method": "r²SCAN+U", "program": "dft", "energy_above_hull_meV_per_atom": 57, "magnetic_order": "antiferromagnetic"}, "notes_on_the_results": {"notes": ["With 2% less and more volume (steps of 0.02 in ln V), and the shape and atoms relaxed, in the same magnetic order, the pressure changes by +3.05 and −2.76 GPa, which is a bulk modulus of 145 GPa. Each 1% of volume changes a by 0.33%, b by 0.37% and c by 0.30%, and the angles too.", "The integral of the spin density's size, which is 0.27 μB per atom, changes by −0.27% when squeezed and by +0.27% when stretched, so d ln m/d ln V is 0.13.", "Its elastic constants didn't settle whether the structure is mechanically stable, and these results are for it with its symmetry kept.", "The remaining notes are on the crystal's structure and ground state.", "The crystal's relaxation began in space group P-3m1 with 15 atoms in the primitive cell, and didn't keep that symmetry.", "The ground state's Fermi level lies about 0.4 eV above a gap of about 1.0 eV, with 2 electrons between them for every 30 atoms.", "The crystal comes out as a metal with its U, which suits insulators: a U favours moments, and an order of charges or orbitals that would open a gap can be missed."]}, "run_times": {"this_property": ["r²SCAN+U relaxation in a fixed cell, 7 runs (30 atoms, 240 k-points, spin-polarised): from 82 s (3 steps) to 5.3 min (5 steps) on 16 vCPUs, summing to 18 min."]}}